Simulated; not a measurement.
{"formula": "LiThRhGe2", "space_group": "I-4m2", "property": "relaxed structure and formation energy", "method": {"name": "r²SCAN", "program": "our DFT code", "known_error": "On alloys and other crystals with few anions or none in our tests, it missed measured formation enthalpies by 0.05 eV per atom and volumes by 1.5% on average. Its competing phases and elements may have used any of our builds. Put on one zero, their energies agreed within 0.13 meV per atom in nine of ten, but about one magnetic run in fifty ended in another state."}, "notes": ["A learned potential took the relaxation's first steps, and DFT finished it. No distortion of lower symmetry was looked for, except any that an order of spins or orbitals brings, so the crystal may be unstable against one.", "The values with spin–orbit coupling rest on a further run, with no atom moved. All the others leave it out. In our tests on ThN and ThTe, the coupling raised the formation energy by 0.01 eV per atom in our DFT code, but by 0.06 and 0.03 in VASP.", "The hull is built from a list of measured and predicted phases of these elements, in the same method. Most of those were relaxed by a learned potential and then loosely by DFT, which in a few left the potential's cell as it was.", "In our tests the cohesive energies of 22 transition metals missed by 0.4 eV per atom on average, and a compound carries its elements' errors in proportion.", "In our tests the cohesive energies of Th to Cm missed by up to 1 eV per atom.", "The states at the Fermi level are averaged over about 0.1 eV.", "The formation energy is relative to bcc Li, fcc Th, fcc Rh and diamond Ge.", "Our list of phases has no other structure of this formula, so none was compared.", "Thorium has no stable isotope, so this crystal is radioactive."], "values": {"formation_energy_eV_per_atom": -0.784, "energy_above_hull_meV_per_atom": 0, "cohesive_energy_eV_per_atom": 4.93, "band_gap_eV": 0.0, "states_at_fermi_level_per_eV_per_atom": 0.59, "unenhanced_sommerfeld_coefficient_mJ_per_K2_per_mol_of_atoms": 1.4, "density_g_per_cm3": 8.86, "volume_Å3_per_atom": 18.26, "magnetic_order": "none", "formation_energy_with_spin_orbit_eV_per_atom": -0.787, "band_gap_with_spin_orbit_eV": 0.0, "states_at_fermi_level_with_spin_orbit_per_eV_per_atom": 0.52, "dimensions_of_bonding": 3, "is_polar": false, "nearest_neighbours_Å": {"Li–Ge": 2.49, "Rh–Ge": 2.49, "Th–Ge": 3.22}, "neighbours": {"Li": "4 Ge at 2.49 Å, 4 Rh at 2.96 Å and 4 Th at 3.35 Å", "Th": "8 Ge at 3.22 Å, 4 Li at 3.35 Å and 4 Rh at 3.35 Å", "Rh": "4 Ge at 2.49 Å, 4 Li at 2.96 Å and 4 Th at 3.35 Å", "Ge": "2 Li at 2.49 Å, 2 Rh at 2.49 Å, 1 Ge at 2.54 Å and 4 Th at 3.22 Å"}, "lowest_mixture_of_other_formulas": [{"formula": "ThRhGe2", "space_group": "Immm", "share_of_atoms": 0.452, "formation_energy_eV_per_atom": -0.886, "structure_is_from": "Alexandria"}, {"formula": "Th3Rh4Ge4", "space_group": "Immm", "share_of_atoms": 0.239, "formation_energy_eV_per_atom": -0.999, "structure_is_by_analogy": true}, {"formula": "Li13Ge5", "space_group": "P-3m1", "share_of_atoms": 0.157, "formation_energy_eV_per_atom": -0.39, "structure_is_by_analogy": true}, {"formula": "Li4ThGe2", "space_group": "R-3m", "share_of_atoms": 0.152, "formation_energy_eV_per_atom": -0.546, "structure_is_from": "our own calculations"}], "energy_above_that_mixture_meV_per_atom": 0}, "structure": {"cell": {"a": 4.18, "c": 10.451}, "sites": [["Li", "2a", 0, 0, 0], ["Th", "2c", 0, 0.5, 0.25], ["Rh", "2b", 0, 0, 0.5], ["Ge", "4f", 0, 0.5, 0.6287]], "relaxed_in": "r²SCAN", "before_relaxation": {"source": "a calculated one from the Alexandria database", "space_group": "I-4m2", "cell": {"a": 4.175, "c": 10.605}, "sites": [["Li", "2a", 0, 0, 0], ["Th", "2c", 0, 0.5, 0.25], ["Rh", "2b", 0, 0, 0.5], ["Ge", "4f", 0, 0.5, 0.6302]]}}, "notes_on_the_results": {"notes": ["No lower state came from starting with parallel or opposed spins."]}, "run_times": {"relaxation_and_ground_state": ["The learned potential PET-MAD, first guess at the structure, which DFT may not use (5 atoms): 18 s on 4 vCPUs (Intel Xeon).", "Our DFT code, r²SCAN single point, 10 runs: from 3 s (5 atoms, 392 k-points, light settings) to 21 s (10 atoms, 200 k-points, spin-polarised, light settings) on 4 vCPUs (AMD EPYC), summing to 83 s.", "Our DFT code, r²SCAN single point (10 atoms, 288 k-points, spin-polarised, light settings): 36 s on 16 vCPUs (Intel Xeon).", "Our DFT code, r²SCAN relaxation, 2 runs (5 atoms): 8 s (400 k-points, 5 steps) and 10 s (972 k-points, 4 steps) on 4 vCPUs (AMD EPYC).", "Our DFT code, r²SCAN single point with band energies (5 atoms, 512 k-points, bands at 210 k-points): 9 s on 4 vCPUs (AMD EPYC).", "Our DFT code, r²SCAN single point with density of states (5 atoms, 243 k-points, 1,944-point k-mesh for the density of states): 7 s on 4 vCPUs (AMD EPYC).", "Our DFT code, r²SCAN+SOC single point with density of states (5 atoms, 243 k-points, 1,944-point k-mesh for the density of states): 9 s on 16 vCPUs (AMD EPYC).", "Together these used 21 vCPU-minutes."]}}